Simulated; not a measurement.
{"reaction": "[Al(H₂O)₆]³⁺ + C₇H₅O₂⁻ ⇌ [Al(C₇H₅O₂)(H₂O)₅]²⁺ + H₂O", "what": "Binding of C₇H₅O₂⁻, to give Al(III) with 1 × benzoate, at a net charge of +2", "ligand": {"name": "benzoate", "as_a_neutral_molecule": "C₇H₆O₂", "SMILES_without_its_movable_protons,_and_with_its_donors_numbered": "[O-:1]C(c1ccccc1)=[O:2]"}, "about": "An equilibrium in water at 25 °C and infinite dilution, of the sort that decides what wet etches, cleans and polishes dissolve and keep in solution. A complex here has one central atom, and is given in its lowest form found, with whatever number of bound waters that has. Ions and ligands are crossed to fill series, so many of these species would really precipitate, polymerise or react further, or form too slowly to be seen, and none of that is considered.", "series": ["Binding of C₇H₅O₂⁻, to give M(III) with 1 × benzoate, at a net charge of +2", "Binding of L, with a charge of −1, to give Al(III) with 1 × L, at a net charge of +2", "Binding of C₇H₅O₂⁻, to give Al(III) with n × benzoate, at a net charge of +3 − n"], "method": {"solvent": "There are two models of the water, both inside a continuum. The fuller one gives each solute 12 explicit outer waters, beyond any that are bound to its centre. The other has no outer waters. The continuum has no hydrogen bonds, and hydrates small or highly charged ions too weakly, so without outer waters a reaction that neutralises charge is often too favourable by many powers of ten.", "structures": "The learned potential OrbMol-v2, with a cheap continuum and corrections from DFT, searched the number of bound waters, the donors, the protons' places, the shape and the conformation. The lowest forms were then relaxed in B3LYP-D4 by PySCF, in C-PCM water with SMD's radii, with def2-SVP on H to F, def2-TZVP on heavier atoms (less the main groups' f functions), and diffuse functions on N, chalcogens and halogens. They were ranked by their free energy in ωB97M-V, the main method, less 8 kJ/mol for each bound water, which is our estimate of its gain from outer waters. The lowest was given outer waters, as were any close second and any likely form with one or two more bound waters, which may last only among outer ones. The lowest of those was then taken, by that method and the potential's vibrations, or by DFT's own where those were in doubt. It's used in every method. The model with no outer waters uses the form from which that cluster was begun, which needn't be its own lowest. Except under its clusters, a species is described below as it is with no outer waters.", "outer_waters": "The learned potential searched about 250 arrangements of the outer waters on that form, and B3LYP-D4 relaxed the whole of the likeliest cluster in which the solute keeps its protons and ligands. Its vibrations are from one-sided differences of DFT's forces, less the potential's estimate of their anharmonic error. A solute X has the chemical potential of X(H₂O)₁₂, less that of (H₂O)₁₂ at a twelfth of the liquid's concentration. One minimum so stands for the liquid's many arrangements. Bound waters may come off as it relaxes, which leaves more than 12 outer ones, and those further ones are subtracted at water's own chemical potential. The solute's conformation isn't searched again among the waters, so it may keep an inner hydrogen bond that they would really open. A free ligand, or an ion with only water's ligands, usually has the mean of two or three independent searches. Any CCSD(T) value with outer waters is ωB97M-V's, plus what CCSD(T) changes in the reaction without them, in which each proton is for this counted as H₃O⁺ less H₂O. There is none if a species has another form among the waters.", "free_energies": "All methods share the terms for nuclear motion: a rigid rotor with B3LYP-D4's unscaled harmonic vibrations, from differences of its forces, with Grimme's free-rotor entropy for modes under about 100 cm⁻¹. Small imaginary wavenumbers, which waters' nearly free turns often give, count as real. The terms include the spin's multiplicity and the symmetry number, which for a complex and its clusters is that of its donors on the nearest ideal polyhedron, halved if it's chiral and its ligand isn't. A linear complex has the whole molecule's, if that is larger. Other forms, conformers and orbital degeneracy aren't counted. Solutes are at 1 mol/L, and water is the pure liquid.", "energies": "Final energies are single points by PySCF, in the def2-TZVPD basis with density fitting, in SMD's continuum of water at 25 °C, with SMD18's radii for Br and I and at least 2 Å for each metal. Elements past Kr have def2's scalar-relativistic core potentials, and there is no other relativity, no spin–orbit coupling and no counterpoise correction. The second continuum is C-PCM, with 1.2 times the van der Waals radii (1.32 Å for H, and at least 2.4 Å for metals) and no surface tensions. The values in a vacuum are on the same structures. There most ions with two or more negative charges don't bind their last electrons, which only the basis holds in. CCSD(T) is a composite estimate of its basis limit in a vacuum, with ωB97M-V's solvation energy added: Hartree–Fock in quadruple zeta, MP2's correlation extrapolated from triple and quadruple zeta (both by PySCF), and Psi4's DLPNO-CCSD(T) less its local MP2 in triple zeta, with its normal cut-offs, but for a tight one on pairs and looser ones on triples. The bases are jun-cc-pV(n+d)Z for H, B to F and Al to Cl, cc-pwCVnZ for the d block, and aug-cc-pwCVnZ less its highest diffuse shell for the heavier p block, with core potentials from Cu on. The d block's outer cores and the heavier p block's d shells are correlated, and other cores are frozen. On 14 small reactions of ours, the local approximation was 0.014 eV (0.6% of their mean size) from canonical CCSD(T) on average, and at most 0.04 eV (3%), and bound every complex a little too weakly.", "water": "With outer waters, a water molecule's chemical potential is the step from (H₂O)₁₂ to (H₂O)₁₃, by the means of about 16 searches of each. Without them, it's that of one molecule in the continuum, at 55.34 mol/L.", "properties": "Charges, spins and Wiberg's bond orders are of ωB97M-V's orbitals in SMD, in intrinsic atomic orbitals that are built on the free atoms' Hartree–Fock orbitals. The frontier levels are that calculation's too, where the lowest empty one is often a diffuse state, and the dipole is about the centre of mass.", "tests": "Of 464 species that were searched again with twice the starts, 13 came out over 14 kJ/mol lower with outer waters, which is 2.5 powers of ten in a constant, and 13 as much higher. The largest fall was 25 kJ/mol. Of 925 searches of outer waters on ions that had several, 1 ended over 25 kJ/mol above their middle one, or the lower of two. Such a stray is left out, but wouldn't be noticed in a complex with a ligand, which nearly always has only one. In 189 reactions with no outer waters, ωB97M-V/def2-QZVPPD was 2.9 kJ/mol from the main method on average (4.2% of their free energies' mean size). In 189 reactions with no outer waters, ωB97M-V by Psi4 was 0.9 kJ/mol from the main method on average (1.3% of their free energies' mean size).", "runs": "The runs below include those on rival forms, whose warnings needn't apply to the forms that are used."}, "results": [{"model": "with 12 outer waters", "equation": "[Al(H₂O)₆]³⁺ + C₇H₅O₂⁻ ⇌ [Al(C₇H₅O₂)(H₂O)₅]²⁺ + H₂O", "known_error": "Against 553 binding constants that were measured, or follow from measured constants, ωB97M-V's values with 12 outer waters were 2.5 powers of ten off on average (50% of their mean size), with a mean error of +1.8. The other methods' average misses were: PBE0-D3(BJ) 3.3, r²SCAN-D4 2.9, CCSD(T) 2.5 (on 131). Between like-charged cases that differ only in the ion or the ligand, the 2741 changes were off by 67% of their measured mean size, and 92% of the 1754 of a power of ten or more had the right sign. Within one oxidation state, the 2708 changes were off by 67% of their measured mean size, and 92% of the 1736 of a power of ten or more had the right sign. The check of ωB97M-V, whose marks were 2 powers of ten, 50% and 85%, was missed. For the 270 with a ligand that we class, like this one, as binding by one donor, the mean error was +0.3, with a standard deviation of 1.9. For the 51 with this case's charges, the mean error was +0.3, with a standard deviation of 2.1. For the 10 with this ion, the mean error was +3.8, with a standard deviation of 4.7. For the 5 with this ligand, the mean error was +3.1, with a standard deviation of 1.0.", "scatter": "Independent searches of one solute's outer waters scatter by about 6 kJ/mol, which here is a standard deviation of about 1.3 in the value.", "log₁₀ K of binding": {"ωB97M-V": 3.7, "PBE0-D3(BJ)": 3.9, "r²SCAN-D4": 3.2, "CCSD(T)": 3.3}, "agreement": "The 4 methods agree in sign, and span 0.7, or 19% of ωB97M-V's value. They share the structures and the model of the water, whose errors aren't in that spread."}, {"model": "with no outer waters", "equation": "[Al(H₂O)₆]³⁺ + C₇H₅O₂⁻ ⇌ [Al(C₇H₅O₂)(H₂O)₅]²⁺ + H₂O", "known_error": "Against 553 binding constants that were measured, or follow from measured constants, ωB97M-V's values with no outer waters were 9.3 powers of ten off on average (185% of their mean size), with a mean error of +9.3. The other methods' average misses were: PBE0-D3(BJ) 10.0, r²SCAN-D4 10.1, LC-ωPBE-D3(BJ) 10.4, CCSD(T) 9.1 (on 188). Between like-charged cases that differ only in the ion or the ligand, the 2741 changes were off by 121% of their measured mean size, and 93% of the 1754 of a power of ten or more had the right sign. Within one oxidation state, the 2708 changes were off by 120% of their measured mean size, and 93% of the 1736 of a power of ten or more had the right sign. The check of ωB97M-V, whose marks were 2 powers of ten, 50% and 85%, was missed. For the 270 with a ligand that we class, like this one, as binding by one donor, the mean error was +6.9, with a standard deviation of 5.1. For the 51 with this case's charges, the mean error was +10.5, with a standard deviation of 5.4. For the 10 with this ion, the mean error was +20.4, with a standard deviation of 11.9. For the 5 with this ligand, the mean error was +6.7, with a standard deviation of 2.5.", "log₁₀ K of binding": {"ωB97M-V": 12.9, "PBE0-D3(BJ)": 13.7, "r²SCAN-D4": 13.7, "LC-ωPBE-D3(BJ)": 13.1, "CCSD(T)": 12.5}, "agreement": "The 5 methods agree in sign, and span 1.2, or 9% of ωB97M-V's value. They share the structures and the model of the water, whose errors aren't in that spread.", "in_another_continuum": {"ωB97M-V in C-PCM": 21.0}}], "free_energy's_parts_kJ_per_mol": {"ωB97M-V energy in a vacuum": -1366.4, "ωB97M-V SMD solvation": 1275.8, "B3LYP-D4 nuclear motion, with spin and symmetry": 17.0, "total with no outer waters": -73.6, "ωB97M-V change to the model with outer waters": 52.6, "total with 12 outer waters": -21.0}, "species": [{"species": "[Al(H₂O)₆]³⁺", "spin": "singlet", "coordination_number": 6, "shape": "octahedral", "bonds_to_the_centre": [{"donor": "H₂O", "B3LYP-D4_lengths_Å": [1.901, 1.901, 1.902, 1.902, 1.902, 1.903], "ωB97M-V_bond_orders": [0.38, 0.38, 0.38, 0.38, 0.37, 0.38]}], "ωB97M-V_charges_e": {"Al": 1.6, "H₂O, on average": 0.23}, "most_positive_proton": {"on": "O", "ωB97M-V_charge_e": 0.462, "B3LYP-D4_bond_length_Å": 0.973}, "ωB97M-V_levels_eV": {"highest filled": -13.354, "lowest empty": 0.156}, "ωB97M-V_dipole_D": 2.11, "ωB97M-V_SMD_solvation_energy_kJ_per_mol": -1971.8, "CCSD_T1_diagnostic": 0.008, "B3LYP-D4_zero_point_energy_kJ_per_mol": 400.5, "B3LYP-D4_symmetric_stretch_of_the_bonds_to_the_centre_cm⁻¹": 475, "symmetry_number": 24, "searched": {"relaxations by the learned potential": 264, "constitutions ranked by DFT": 7, "forms that DFT began to relax": 2}, "its_clusters_with_outer_waters": [{"hydrogen_bonds_given_to_the_outer_waters": 12, "hydrogen_bonds_taken_from_them": 1, "ωB97M-V_charge_on_them_e": 1.05, "B3LYP-D4_bonds_to_the_centre_Å": {"H₂O": [1.897, 1.899, 1.904, 1.906, 1.91, 1.936]}, "ωB97M-V_chemical_potential_less_that_with_no_outer_waters_kJ_per_mol": -100.9}, {"hydrogen_bonds_given_to_the_outer_waters": 12, "hydrogen_bonds_taken_from_them": 1, "ωB97M-V_charge_on_them_e": 1.06, "B3LYP-D4_bonds_to_the_centre_Å": {"H₂O": [1.897, 1.903, 1.908, 1.912, 1.913, 1.917]}, "ωB97M-V_chemical_potential_less_that_with_no_outer_waters_kJ_per_mol": -102.1}, {"hydrogen_bonds_given_to_the_outer_waters": 12, "hydrogen_bonds_taken_from_them": 1, "ωB97M-V_charge_on_them_e": 1.04, "B3LYP-D4_bonds_to_the_centre_Å": {"H₂O": [1.903, 1.906, 1.907, 1.907, 1.916, 1.925]}, "ωB97M-V_chemical_potential_less_that_with_no_outer_waters_kJ_per_mol": -100.4}]}, {"species": "C₇H₅O₂⁻", "spin": "singlet", "ωB97M-V_most_negative_donor's_charge_e": -0.78, "ωB97M-V_levels_eV": {"highest filled": -9.283, "lowest empty": 1.095}, "ωB97M-V_dipole_D": 13.44, "ωB97M-V_SMD_solvation_energy_kJ_per_mol": -278.7, "CCSD_T1_diagnostic": 0.0145, "B3LYP-D4_zero_point_energy_kJ_per_mol": 269.1, "symmetry_number": 2, "searched": {"relaxations by the learned potential": 132, "constitutions ranked by DFT": 1, "forms that DFT began to relax": 1}, "its_clusters_with_outer_waters": [{"hydrogen_bonds_given_to_the_outer_waters": 0, "hydrogen_bonds_taken_from_them": 4, "ωB97M-V_charge_on_them_e": -0.29, "ωB97M-V_chemical_potential_less_that_with_no_outer_waters_kJ_per_mol": -3.8}, {"hydrogen_bonds_given_to_the_outer_waters": 0, "hydrogen_bonds_taken_from_them": 4, "ωB97M-V_charge_on_them_e": -0.3, "ωB97M-V_chemical_potential_less_that_with_no_outer_waters_kJ_per_mol": -1.5}, {"hydrogen_bonds_given_to_the_outer_waters": 0, "hydrogen_bonds_taken_from_them": 4, "ωB97M-V_charge_on_them_e": -0.3, "ωB97M-V_chemical_potential_less_that_with_no_outer_waters_kJ_per_mol": -3.3}]}, {"species": "[Al(C₇H₅O₂)(H₂O)₅]²⁺", "spin": "singlet", "coordination_number": 6, "shape": "octahedral", "opposite_each_other": ["H₂O and H₂O", "H₂O and H₂O", "H₂O and carboxyl O of C₇H₅O₂"], "bonds_to_the_centre": [{"donor": "carboxyl O of C₇H₅O₂", "B3LYP-D4_lengths_Å": [1.838], "ωB97M-V_bond_orders": [0.45]}, {"donor": "H₂O", "B3LYP-D4_lengths_Å": [1.889, 1.909, 1.927, 1.933, 1.939], "ωB97M-V_bond_orders": [0.39, 0.37, 0.36, 0.36, 0.35]}], "ωB97M-V_charges_e": {"Al": 1.54, "C₇H₅O₂": -0.56, "H₂O, on average": 0.2}, "most_positive_proton": {"on": "O", "ωB97M-V_charge_e": 0.458, "B3LYP-D4_bond_length_Å": 0.972}, "ωB97M-V_levels_eV": {"highest filled": -9.619, "lowest empty": 0.309}, "ωB97M-V_dipole_D": 26.75, "ωB97M-V_SMD_solvation_energy_kJ_per_mol": -943.9, "CCSD_T1_diagnostic": 0.0116, "B3LYP-D4_zero_point_energy_kJ_per_mol": 609.5, "symmetry_number": 4, "searched": {"relaxations by the learned potential": 176, "constitutions ranked by DFT": 10, "forms that DFT began to relax": 8}, "B3LYP-D4_harmonic_wavenumbers_cm⁻¹": "32 41 58 80 116 143 149 152 163 166 186 206 213 239 248 256 260 264 288 298 314 335 340 370 378 405 408 427 454 464 502 517 560 627 638 685 700 701 710 720 728 741 747 845 853 868 978 1012 1016 1042 1043 1053 1093 1157 1162 1185 1317 1372 1418 1471 1518 1524 1578 1592 1597 1598 1611 1642 1653 2762 3183 3193 3201 3213 3216 3726 3730 3732 3735 3780 3795 3801 3803 3807", "B3LYP-D4_atoms_Å": "Al 0.000 0.000 0.000; O 0.019 -0.652 -1.719; C -0.881 -1.196 -2.470; C -0.453 -1.580 -3.845; C -1.371 -2.187 -4.718; C -0.976 -2.551 -6.006; C 0.337 -2.310 -6.431; C 1.255 -1.706 -5.564; C 0.863 -1.342 -4.275; O -2.054 -1.400 -2.083; H -2.392 -2.373 -4.383; H -1.693 -3.023 -6.682; H 0.645 -2.595 -7.440; H 2.280 -1.519 -5.894; H 1.576 -0.872 -3.596; O -0.604 1.759 -0.546; O 0.621 -1.683 0.719; O 1.801 0.563 -0.289; O -1.777 -0.569 0.291; O 0.133 0.743 1.773; H -2.433 0.019 0.702; H 1.544 -1.789 1.004; H -0.316 1.579 1.987; H 0.005 2.329 -1.046; H 2.313 0.227 -1.044; H -2.134 -0.922 -0.600; H 2.416 0.756 0.439; H 0.082 0.172 2.558; H -1.480 1.845 -0.961; H 0.065 -2.182 1.342", "its_clusters_with_outer_waters": [{"hydrogen_bonds_given_to_the_outer_waters": 9, "hydrogen_bonds_taken_from_them": 3, "ωB97M-V_charge_on_them_e": 0.72, "B3LYP-D4_bonds_to_the_centre_Å": {"carboxyl O of C₇H₅O₂": [1.886], "H₂O": [1.901, 1.908, 1.916, 1.92, 1.927]}, "ωB97M-V_chemical_potential_less_that_with_no_outer_waters_kJ_per_mol": -60.5}], "the_first_cluster's_B3LYP-D4_atoms_Å": "Al 0.000 0.000 0.000; O 0.029 -0.493 -1.820; C -0.863 -0.891 -2.650; C -0.417 -1.151 -4.051; C -1.370 -1.318 -5.068; C -0.960 -1.557 -6.381; C 0.404 -1.644 -6.683; C 1.358 -1.490 -5.671; C 0.950 -1.240 -4.360; O -2.067 -1.070 -2.333; H -2.432 -1.252 -4.827; H -1.705 -1.678 -7.170; H 0.724 -1.835 -7.711; H 2.423 -1.566 -5.904; H 1.690 -1.130 -3.566; O -0.524 1.785 -0.396; O 0.544 -1.790 0.458; O 1.843 0.508 -0.177; O -1.829 -0.544 0.178; O 0.020 0.443 1.856; H -2.484 0.082 0.603; H 1.476 -1.924 0.762; H -0.028 1.395 2.122; H 0.138 2.455 -0.737; H 2.146 0.763 -1.096; H -2.161 -0.777 -0.742; H 2.126 1.264 0.410; H 0.680 0.000 2.469; H -1.436 2.068 -0.680; H -0.068 -2.299 1.056; O -4.175 0.760 -2.592; H -4.769 0.408 -1.887; H -3.450 0.103 -2.646; O -2.961 2.591 -1.055; H -3.424 1.997 -1.712; H -3.083 3.503 -1.359; O 1.322 3.510 -1.217; H 1.813 2.910 -1.823; H 1.839 3.463 -0.386; O 3.132 -1.661 1.203; H 3.871 -2.253 0.996; H 3.208 -0.896 0.603; O 0.082 3.039 2.609; H -0.523 3.653 2.164; H -0.002 3.231 3.557; O -3.659 1.128 1.112; H -3.634 1.494 2.009; H -3.478 1.874 0.492; O 2.625 1.443 -2.544; H 3.599 1.454 -2.727; H 2.206 1.071 -3.335; O 2.453 2.697 1.230; H 1.713 2.895 1.848; H 3.273 2.838 1.725; O -5.689 -0.059 -0.402; H -5.057 0.289 0.265; H -5.699 -1.018 -0.263; O 5.301 1.476 -3.030; H 5.791 0.837 -2.488; H 5.712 2.332 -2.830; O 1.840 -0.646 3.430; H 1.503 -1.353 4.001; H 2.418 -1.097 2.774; O -1.476 -2.881 1.816; H -1.499 -2.711 2.771; H -1.958 -2.132 1.414"}], "run_times": ["a search by a learned potential (OrbMol-v2, with a cheap continuum), with single points by B3LYP-D4 in C-PCM water in PySCF, 3 runs (3 to 22 atoms): 18 to 154 s each on 8 vCPUs (AMD EPYC, Intel Xeon).", "relaxation of the likeliest forms by B3LYP-D4 in C-PCM water, in PySCF (19 atoms): 181 s on 8 vCPUs (AMD EPYC).", "a search by a learned potential (OrbMol-v2, with a cheap continuum), with single points and forces by B3LYP-D4 in C-PCM water in PySCF, 2 runs (22 to 30 atoms): 209 to 888 s each on 8 vCPUs (AMD EPYC, Intel Xeon).", "relaxation of the likeliest forms by B3LYP-D4 in C-PCM water, in PySCF, 2 runs (3 to 14 atoms): 17 to 75 s each on 4 vCPUs (AMD EPYC).", "vibrations by B3LYP-D4 in C-PCM water, in PySCF, 2 runs (3 to 14 atoms): 5 to 315 s each on 4 vCPUs (AMD EPYC).", "def2-TZVPD single points in PySCF, in four functionals in SMD water, and in ωB97M-V also in C-PCM and a vacuum, 4 runs (3 to 19 atoms): 11 to 434 s each on 4 vCPUs (AMD EPYC, Intel Xeon).", "vibrations by B3LYP-D4 in C-PCM water, in PySCF, 2 runs (19 to 30 atoms): 289 to 1,407 s each on 16 vCPUs (AMD EPYC, Intel Xeon).", "a search of outer waters by a learned potential (OrbMol-v2, with a cheap continuum), 7 runs (50 to 66 atoms): 675 to 2,947 s each on 32 vCPUs (AMD EPYC, Intel Xeon).", "relaxation with outer waters by B3LYP-D4 in C-PCM water, in PySCF, 6 runs (50 to 55 atoms): 441 to 1,426 s each on 16 vCPUs (AMD EPYC, Intel Xeon).", "vibrations with outer waters by B3LYP-D4 in C-PCM water, in PySCF, 16 runs (50 to 66 atoms): 1,097 to 4,159 s each on 32 vCPUs (AMD EPYC, Intel Xeon).", "def2-TZVPD single points in PySCF, in three functionals in SMD water, 6 runs (50 to 55 atoms): 773 to 2,255 s each on 16 vCPUs (AMD EPYC).", "relaxation of the likeliest forms by B3LYP-D4 in C-PCM water, in PySCF (30 atoms): 908 s on 16 vCPUs (AMD EPYC).", "def2-TZVPD single points in PySCF, in four functionals in SMD water, and in ωB97M-V also in C-PCM and a vacuum, 4 runs (30 atoms): 670 to 785 s each on 8 vCPUs (AMD EPYC, Intel Xeon).", "relaxation with outer waters by B3LYP-D4 in C-PCM water, in PySCF (66 atoms): 1,174 s on 32 vCPUs (AMD EPYC).", "def2-TZVPD single points in PySCF, in three functionals in SMD water (66 atoms): 1,366 s on 32 vCPUs (AMD EPYC)."]}